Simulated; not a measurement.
{"formula": "Sc7Zr3", "space_group": "C2/m", "property": "magnetic ground state among collinear orders", "method": {"name": "r²SCAN", "program": "dft", "known_error": "On metals with no moment on V to Ni or in an f shell in our tests, it told rightly whether a magnet has a net moment or is an antiferromagnet in 4 of 7, gave moments to 7 of 18 that have no magnetic order, and made weak magnets' moments several times too large. Its competing phases and elements may have used any of our builds. Put on one zero, their energies agreed within 0.13 meV per atom in nine of ten, but about one magnetic run in fifty ended in another state."}, "notes": ["The moments are spins alone, and a site's is that within a sphere whose radius is about 0.4 of its atom's shortest bond.", "A label such as Sc2 counts that element's sites, in the structure's order."], "caution": "Some of these results are doubtful; see the notes after them.", "values": {"magnetic_order": "antiferromagnetic", "kind_of_order_is_decided_in_this_method": false, "net_moment_μB_per_formula_unit": 0.0, "site_moments_μB": {"Sc2": [0.06, -0.06], "Sc4": [0.19, -0.19], "Zr2": [0.17, -0.17]}, "list_of_orders": [{"order": "the ground state's order (spins opposed in all of the Zr2–Zr2 pairs at 3.12 Å, none of the Sc4–Sc4 pairs at 4.56 Å and all at 4.58 Å)", "energy_meV_per_magnetic_atom": -2.0}, {"order": "spins opposed in none of the Sc4–Sc4 pairs at 4.56 Å and all at 4.58 Å (0.3 μB on Sc and no moment on Zr)", "energy_meV_per_magnetic_atom": -1.9}, {"order": "no moments", "energy_meV_per_magnetic_atom": 0}]}, "structure": {"cell": {"a": 16.599, "b": 4.558, "c": 6.527, "beta": 101.74}, "sites": [["Sc", "2a", 0, 0, 0], ["Sc", "4i", 0.1985, 0, 0.6069], ["Sc", "4i", 0.3987, 0, 0.1999], ["Sc", "4i", 0.4004, 0, 0.6971], ["Zr", "2c", 0, 0, 0.5], ["Zr", "4i", 0.2036, 0, 0.0917]], "relaxed_in": "r²SCAN", "starting_structure": "a calculated one from the Alexandria database"}, "ground_state": {"method": "r²SCAN", "program": "dft", "energy_above_hull_meV_per_atom": 74}, "notes_on_the_results": {"notes": ["By their coarse meshes of k-points, the list's energies can be several meV off.", "The magnetic order is undecided, since the lowest states are too close to rank with confidence. The values are for one of them. Spins are opposed in all of the Zr2–Zr2 pairs at 3.12 Å and in all of the Sc4–Zr2 pairs at 3.32 Å. The spins form alternating (100) layers, 1.5 to 3.2 Å apart. DFT often gives a metal weak moments that the real one lacks, so this one's may not be real.", "This is the lowest state found from 13 collinear starts. The list's distances and energies, per magnetic atom, are from rougher runs with fewer k-points, on the structure relaxed from parallel spins. With the full k-points, and relaxed only where that promised a gain, this state lies 2.1 meV per magnetic atom below the state without moments. Relaxing this order promised next to no gain, so its structure is the one to which the parallel start relaxed. The atoms that count as magnetic here are 2/7 of the Sc and 2/3 of the Zr."]}}